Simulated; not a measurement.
{"formula": "Ca2Rh5AgSi2", "space_group": "P4/mbm", "property": "orbital make-up of the electronic states", "method": {"name": "r²SCAN, with Löwdin's projections of the states", "program": "our DFT code", "known_error": "In our tests on 61 crystals, our DFT code and VASP agreed within 0.05 eV on a centre and 1 point on a share nine times in ten, but another choice of orbitals often changes a share by 10 to 60% of itself, and typically moves a centre by 0.1 eV, or by 0.3 for an early metal's d and 0.7 for a metal's p."}, "notes": ["Our DFT code projects the states on free atoms' orbitals, made orthogonal by Löwdin's method, and our own script averages over energy, so counts and shares are approximate.", "A shell's centre is the mean energy of the middle 80% of its filled states, over all its element's atoms, and its marks are the means around their 10% and 90% points. Its count includes its share of the bonds, so a formally empty shell has one too.", "Energies are from the Fermi level, and states are counted down to −12 eV, or −17 for Si 3p. A shell may have gaps between its marks, so its centre is a mean and needn't be a level. Weight in a distant band can pull a mark far out, and the centre too.", "Densities of states are of both spins, and are converged to about 5%, except beside narrow peaks and in dips. Those at the Fermi level are averaged over about 0.1 eV, so beside a steep edge they take in its tail.", "The rest of the states lies in shells that aren't named, such as most elements' outer s, or in no orbital, as between the atoms. Most metals' empty p shells aren't projected on, so their neighbours' counts and shares take in part of that weight.", "The empty d shell of Ca is projected on for the shares, and not for the counts.", "The d shell of Ca is wide enough to take in part of the neighbours' states, so its weight at the Fermi level can be too high."], "values": {"filled_shells": {"Rh 4d": {"electrons_per_atom": 8.6, "centre_eV": -2.34, "lower_mark_eV": -4.6, "upper_mark_eV": -0.9}, "Ag 4d": {"electrons_per_atom": 9.8, "centre_eV": -4.3, "lower_mark_eV": -5.0, "upper_mark_eV": -2.3}, "Si 3p": {"electrons_per_atom": 2.7, "centre_eV": -4.15, "lower_mark_eV": -5.7, "upper_mark_eV": -1.3}}, "states_at_the_fermi_level_per_eV_per_atom": 0.47, "mean_states_per_eV_per_atom_in_ranges_from_the_fermi_level": {"−1.5 to 0 eV": 0.93, "−0.3 to 0 eV": 0.48, "0 to 0.3 eV": 0.44, "0 to 1.5 eV": 0.32}, "shares_at_the_fermi_level_percent": {"Rh 4d": 57, "Si 3p": 15, "Ca 3d": 7, "Ag 4d": 2, "the rest": 19}, "states_at_the_fermi_level_per_eV_per_atom_of_its_element": {"Ca 3d": 0.17, "Rh 4d": 0.53, "Ag 4d": 0.096, "Si 3p": 0.35}}, "structure": {"cell": {"a": 9.956, "c": 3.303}, "sites": [["Ca", "4g", 0.174, 0.674, 0], ["Rh", "2c", 0, 0.5, 0.5], ["Rh", "8j", 0.069, 0.2174, 0.5], ["Ag", "2a", 0, 0, 0], ["Si", "4g", 0.3739, 0.8739, 0]], "relaxed_in": "r²SCAN", "starting_structure": "a calculated one from the Alexandria database"}, "ground_state": {"method": "r²SCAN", "program": "our DFT code", "energy_above_hull_meV_per_atom": 68, "magnetic_order": "none"}, "notes_on_the_results": {"notes": ["Within 1.5 eV of the Fermi level the density of states, per eV and atom and averaged over about 0.1 eV, is highest (1.88) at the lower end of that range. Within 1.5 eV of the Fermi level it is lowest (0.21) at +0.90 eV."]}, "run_times": {"this_property": ["Our DFT code, r²SCAN single point with density of states, 2 runs (20 atoms, 176 k-points, 980-point k-mesh for the density of states): 53 to 71 s each on 16 vCPUs (Intel Xeon).", "Of these, the runs added for the analysis of the shells (methods run: r²SCAN) used 19 vCPU-minutes.", "Of these, the runs added for the analysis of the Fermi level (methods run: r²SCAN) used 14 vCPU-minutes.", "A calculation may also rest on runs that weren't added for it."]}}